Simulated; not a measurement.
{"defect": "a dangling bond on Si, backed by three C", "passivant": "Br", "place": "0.8 Å into the 4H-SiC from interface 1, the Si face, (0001), of 4H-SiC under SiO₂", "stack": "SiO₂ on the polar faces of 4H-SiC", "series": ["one dangling bond's passivants (at H183, a dangling bond on Si, backed by three C) in a stack of SiO₂ on the polar faces of 4H-SiC, by the passivant", "Br on the dangling bonds in a stack of SiO₂ on the polar faces of 4H-SiC"], "model": "The clean cell has 282 atoms and is 11.1 × 11.1 Å in the plane. It repeats 15 Å of 4H-SiC and 11 Å of amorphous SiO₂, with no vacuum. In the plane the 4H-SiC has r²SCAN's lattice constant (a = 3.078 Å). The film is one small, fully bonded network of about 2.2 g/cm³, which stands in for the glass. Interface 1 has 11 Si–O bonds to the film, with one C adatom on three Si. Interface 2 has eight C–Si and three C–O bonds to the film. The cell is one of 48 networks that were annealed by switching bonds under a model of springs, with eight H atoms on chosen sorts of site. The learned potential PET-MAD relaxed the lowest, and r²SCAN chose among eight for a low energy, a clean gap, a small field in the channel and a usual density. The cell was aged until 47 anneals and pushes with PET-MAD proposed nothing that r²SCAN put 0.01 eV lower. r²SCAN then relaxed its atoms and its period. A real interface has many local structures, and this is only one.", "method": "Plane-wave PAW DFT in our DFT code, with waves that fade out about a cutoff of 510 eV and end at 561, the one k-point (¼, ¼, ¼) and 0.01 eV of Gaussian smearing. The meta-GGA r²SCAN and the screened hybrid HSE06 each relaxed all the atoms, at a fixed lattice. The learned potential PET-MAD, which knows no charge, relaxed 12 starts of the bare defect and 40 with the passivant, and proposed their forms. Rough neutral single points, and then the relaxed states' orbitals, suggested which charges could be stable with the Fermi level between about -1.6 and 4.7 eV on HSE06's scale below. No charge past ±4 was tried, nor past ±2 in a cell that differs from the clean one only by an O atom or an added H. r²SCAN relaxed the likeliest forms, and any that were built by rule, with the charge +1, 0 or −1 when bare and +2, +1 or 0 with the passivant. In each charge that the passivated one held, it also relaxed any new form among the lowest two that another learned potential found from those forms and 32 or more distortions. For the passivated defect that search had two rounds, whose starts and forms are counted together, repeats included. The second had more and other distortions, and handed up to twice as many forms to r²SCAN. HSE06 relaxed the lowest of them, and further starts. Each charge's lowest state was then solved again with a free spin and a search for lower electronic states. A charge counts only if it stays at the defect, and its periodic images are removed by this study's own solution of Komsa and Pasquarello's model for layered dielectrics. The single points are only of the charges that HSE06 holds. So small a cell can't show a shallow level. A layer's band edges are calculated apart, in the same functional on a k-mesh, and lined up by the potential at its inner atoms. They are the bulk material's, and lack a thin layer's confinement, though a monolayer's are those of the lone sheet. A crystal's have r²SCAN's shift from spin–orbit coupling, which nothing else has, and a glass's lie in the tails of its bands. No energy has vibrations or temperature.", "known_errors": "Against 10 measured activation energies of H₂'s reaction with dangling bonds and of the H's loss, with zero-point terms, HSE06 was 0.35 eV off on average (16% of their size). That missed our marks, but beat predicting no change between like cases. The others' mean misses were: HISS 0.36 eV (17%), r²SCAN 0.39 eV (18%). At the Si and Ge of a channel, its barriers counted from H₂ in the gas were on average 0.33 eV too low (21%), and its energies to free an H atom 0.48 eV too high (18%). Some of the measured barriers count from H₂ dissolved in the oxide, which could move that first error by 0.1 eV (6%) either way. Those are all in Si, SiGe, SiC or SiO₂, and no other material's, passivant's or step's energy was checked. r²SCAN's anharmonic X–H stretches were on average 2.6% from 12 measured ones, some of them on free surfaces. That failed our check, as it did no better between like cases than predicting no change. Against 10 measured levels of dangling bonds at Si and SiC under SiO₂, HSE06 was 0.58 eV off on average (28% of the gap). That failed our check, as it did no better between like cases than predicting no change. On Si its +1/0 levels were on average 0.31 eV too low (28%), and its 0/−1 levels 0.13 eV too high (12%). On SiC those of a C adatom over a second-layer C, which may not be the measured centre, were 2.01 eV too high (62%). On the hollow site, which was tried afterwards, its +1/0 level was 0.43 eV too low (13%), and its 0/−1 level 0.92 eV too high (28%). Against 46 measured levels of main-group defects in bulk crystals, placed in the middle of such stacks' channels, HSE06 gave a value for 43, and was 0.13 eV off on average (7% of the gap). That missed our marks, but beat predicting no change between like cases. Against 24 measured levels of transition metals placed likewise, HSE06 was 0.18 eV off on average (13% of the gap). That passed our check. Against 9 measured levels in insulators, which are less surely assigned, HSE06 gave a value for 7, and was 0.54 eV off on average (8% of the insulator's calculated gap), mostly too low. That missed our marks, but beat predicting no change between like cases. Against 36 measured valence offsets at insulators, HSE06 was 0.73 eV off on average (36% of their size), mostly too low. That missed our marks, but beat predicting no change between like cases. HSE06's isotropic hyperfine couplings were a median of 22% from 9 measured ones. That missed our marks, but beat predicting no change between like cases. This stack's HSE06 barrier for holes from 4H-SiC into amorphous SiO₂, at its (0001) face, is 0.64 eV (23%) under the median of 4 laboratories' measurements, which span 1.1 eV. This stack's HSE06 barrier for electrons from the valence edge of 4H-SiC into amorphous SiO₂, at its (0001) face, is 0.72 eV (12%) under one laboratory's measurement. A 4×4 k-mesh moved r²SCAN's formation energies of seven defects by up to 0.03 eV (about 1%) in a stack on Si that is 12 Å wide, and a Si vacancy's by 0.18 eV (about 5%) in one of 11 Å. The search for forms had one round unless the method says two, and it can miss a lower one, above all in a glass. After one round, a harder search put some charge over 0.1 eV lower in r²SCAN in 18 of 70 random defects, by 0.55 eV on average (19% of those formation energies) and up to 1.3. After two, a third round did so in 8 of 50 others, by 0.47 eV on average (23% of those formation energies) and up to 1.0. A state with fewer than two unpaired electrons had our DFT code's light search for lower electronic states, and its standard one lowered none of 180 such states. In 139 defects, VASP's r²SCAN levels on the same structures differed by 0.02 eV on average (0.8% of the first layer's HSE06 gap). In 73 cases drawn at random, a wider search from another seed found a passivated form over 0.1 eV lower in r²SCAN for 21, by up to 3.44 eV (74% of its binding energy). In 69 cases, VASP's r²SCAN binding energy on the same structures differed by 0.03 eV on average (0.5%).", "notes": ["The stack was built round an H atom at this site, so a larger passivant may have less room than one that was there as the insulator grew.", "In each charge the search preferred forms in which the passivant stays as a cap on that atom. One with other bonds can be lower.", "With the passivant: Other charges were tried only in r²SCAN, which gave none that HSE06 took up. This cell can't show a shallow level.", "With the passivant: The defect may have further levels in its own layer's wider gap, since a charge whose orbital lies in the bands of 4H-SiC can't be kept on it here.", "With the passivant: In charge 0 it lies 0.3 Å into the amorphous SiO₂ from interface 1, the Si face, (0001), of 4H-SiC under SiO₂."], "conventions": "Edges, levels and orbitals count from each functional's own valence edge of 4H-SiC, where that layer comes nearest to the bare defect. A built-in field makes that edge vary with depth, which moves any energy that changes the charge. A binding energy is what it takes to remove the passivant, and a reaction energy is negative where passivation gives energy off. An energy at an edge or at mid-gap has the Fermi level there in 4H-SiC, and each defect in its lowest held charge. Atoms keep their numbers in the clean stack, added ones follow those, and z runs across the layers. Each near atom is at its periodic image nearest the defect, so a bond may cross the cell's edge. An IAO charge is an atom's charge in our DFT code's intrinsic atomic orbitals.", "band_edges_eV": {"HSE06": {"4H-SiC": {"valence": 0.0, "conduction": 3.13}, "amorphous SiO₂": {"valence": -2.17, "conduction": 5.3}}, "HISS": {"4H-SiC": {"valence": 0.0, "conduction": 3.67}, "amorphous SiO₂": {"valence": -2.55, "conduction": 5.99}}, "TASK": {"4H-SiC": {"valence": 0.0, "conduction": 2.96}, "amorphous SiO₂": {"valence": -2.02, "conduction": 6.48}}, "r²SCAN": {"4H-SiC": {"valence": 0.0, "conduction": 2.6}, "amorphous SiO₂": {"valence": -1.76, "conduction": 4.6}}, "G₀W₀ from HSE06, in the bulk crystal, on HSE06's scale, with no like correction to the defect's levels": {"known_error": "G₀W₀'s edges aren't shown to be better than the hybrids'. It has no vertex terms or vibrations, its gap of Si is 1.41 eV, or 26% over the 1.12 measured at room temperature, and a start from r²SCAN made seven crystals' gaps 6 to 15% narrower.", "4H-SiC": {"valence": -0.68, "conduction": 3.01}}}, "binding_energy_eV": {"against a free Br atom": {"with both in charge 0": {"HSE06": 1.75, "HISS": 1.81, "r²SCAN": 1.91}, "at the valence edge": {"HSE06": 0.03, "HISS": -0.19, "r²SCAN": 0.65}, "at mid-gap": {"HSE06": 1.6, "HISS": 1.65, "r²SCAN": 1.91}, "at the conduction edge": {"HSE06": 1.67, "HISS": 1.67, "r²SCAN": 1.91}}}, "reaction_energy_at_mid-gap_eV": {"exchanging atoms with Br₂ molecules": {"HSE06": -0.46, "HISS": -0.59, "r²SCAN": -0.77}, "from HBr, giving off 1/2 H₂": {"HSE06": 0.08, "HISS": -0.03, "r²SCAN": -0.23}}, "effect on the gap of 4H-SiC": {"bare, it has a deep level in the gap; with the passivant, it is neutral across the gap": ["HSE06", "HISS", "r²SCAN"]}, "lowest_held_charges_as_the_Fermi_level_rises_through_that_gap": {"bare": {"HSE06": ["+1", "0", "−1"], "HISS": ["+1", "0", "−1"], "TASK": ["+1", "0"], "r²SCAN": ["+1", "0"]}, "passivated": {"HSE06": ["0"], "HISS": ["0"], "r²SCAN": ["0"]}}, "charge_transition_levels_eV": {"bare": {"+1/0": {"HSE06": 1.72, "HISS": 1.99, "TASK": 1.47, "r²SCAN": 1.26}, "0/−1": {"HSE06": 3.05, "HISS": 3.54, "TASK": 2.97, "r²SCAN": 2.67}}, "passivated": "No deep level was found."}, "agreement_of_the_functionals": {"spread_of_the_binding_energy_at_mid-gap": "0.31 eV, or 19% of HSE06's binding energy", "all_give_the_reaction_with_the_elements_one_sign": true, "all_give_one_effect_on_the_gap": true}, "bare_at_mid-gap_in_HSE06": [{"charge": "+1", "net_spin_moment_mu_B": 0, "atoms": [{"atom": "Si171", "bonds_angstrom": {"C156": 1.813, "C155": 1.817, "C153": 1.822}, "bond_angles_degrees": [116.4, 117.7, 119.1], "iao_charge": 1.18, "iao_charge_in_the_clean_stack": 0.9}], "largest_move_of_a_host_atom_angstrom": {"within 5 Å": 0.38, "beyond": 0.14}, "localised_orbitals": [{"eV": 2.19, "spin": "both", "filling": 0.0, "share_on_the_near_atoms": 0.81, "largest_shares": {"Si171": 0.39}}], "included_correction_for_periodic_images_eV": 0.1}], "passivated_in_HSE06": [{"charge": "0", "net_spin_moment_mu_B": 0, "atoms": [{"atom": "Br283", "bonds_angstrom": {"Si171": 2.257}, "iao_charge": -0.13}, {"atom": "Si171", "bonds_angstrom": {"C153": 1.872, "C156": 1.879, "C155": 1.898, "Br283": 2.257}, "bond_angles_degrees": [91.0, 107.7, 112.4, 113.7, 114.5, 117.0], "iao_charge": 1.01, "iao_charge_in_the_clean_stack": 0.9}], "new_bonds_angstrom": {"Si171–Br283": 2.26}, "largest_move_of_a_host_atom_angstrom": {"within 5 Å": 0.59, "beyond": 0.26}, "included_correction_for_periodic_images_eV": 0.0, "near_atoms_angstrom": {"Br283": [-0.36, -0.05, 1.07], "Si171": [0.36, 0.05, -1.07], "C153": [-1.33, -0.45, -1.7], "C156": [0.85, 1.78, -1.62], "C155": [1.76, -1.13, -1.56], "Si179": [-2.56, 0.84, -1.15], "O226": [1.2, -2.58, 0.74], "O277": [-2.76, 0.99, 0.45], "O241": [2.33, 1.87, 0.7], "Si178": [-1.91, -2.19, -1.11], "O264": [1.97, -0.33, 2.38], "Si168": [1.28, -2.82, -0.88], "Si172": [-0.4, 3.06, -1.06], "Si211": [1.59, -1.9, 2.18], "Si220": [2.23, 1.25, 2.22], "Si174": [2.55, 2.2, -0.9], "Si138": [-1.28, -0.42, -3.58], "Si141": [0.88, 1.8, -3.52], "Si140": [1.75, -1.14, -3.49]}}], "charges_tried_and_not_held_with_the_passivant": {"r²SCAN": {"+2": "a hole lay in the stack's own filled states, wholly or in part", "+1": "a hole lay in the stack's own filled states, wholly or in part"}}, "run_times": ["r²SCAN relaxation in our DFT code, 5 runs (281 to 282 atoms): 48 to 123 s each on 16 vCPUs (AMD EPYC).", "search of the defect's forms with the learned potential PET-MAD, 3 runs (281 to 282 atoms): 263 to 452 s each on 16 vCPUs (AMD EPYC, Intel Xeon).", "r²SCAN single point with a search for lower states in our DFT code, 3 runs (281 to 282 atoms): 100 to 117 s each on 16 vCPUs (AMD EPYC).", "r²SCAN rough single points on the proposed forms in our DFT code, 3 runs (281 to 282 atoms): 56 to 76 s each on 16 vCPUs (AMD EPYC, AMD EPYC 9755).", "r²SCAN single point with a search for lower states in our DFT code (281 atoms): 14 s on one H200.", "HSE06 relaxation in our DFT code, 3 runs (281 to 282 atoms): 184 to 367 s each on 16 vCPUs (AMD EPYC).", "HSE06 single point with a search for lower states in our DFT code, 4 runs (281 to 282 atoms): 29 to 42 s each on one H200.", "HSE06 relaxation in our DFT code, 2 runs (281 to 282 atoms): 14 to 15 s each on one H100.", "HISS single point with a search for lower states in our DFT code, 3 runs (281 to 282 atoms): 46 to 61 s each on one H100.", "HISS single point with a search for lower states in our DFT code, 2 runs (281 to 282 atoms): 53 to 57 s each on one H200.", "TASK single point with a search for lower states in our DFT code, 3 runs (281 to 282 atoms): 84 to 191 s each on 16 vCPUs (AMD EPYC).", "TASK single point with a search for lower states in our DFT code (281 atoms): 15 s on one H200.", "r²SCAN relaxation in our DFT code, 6 runs (282 atoms): 11 to 24 s each on one H100.", "relaxations with a learned potential, and not DFT, 2 runs (282 atoms): 8 to 10 s each on one shared H100.", "r²SCAN single point with a search for lower states in our DFT code (282 atoms): 11 s on one H100.", "HSE06 single point with a search for lower states in our DFT code (282 atoms): 31 s on one H100."]}